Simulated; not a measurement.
{"formula": "WTe2", "space_group": "Pmn2_1", "property": "relaxed structure and ground state", "method": {"name": "MS2", "program": "VASP 6.6.1", "in_general": "The crystal is relaxed with density functional theory in VASP, a plane-wave PAW code, using MS2, a meta-GGA functional, with spin. DFT starts from a learned potential's guess (PET-MAD or PET-OMat) where that lies near the starting structure, and from the starting structure too where the guess goes far. A few collinear magnetic orders are tried wherever a moment survives, and the relaxation keeps the starting symmetry unless such an order lowers it. All this is at 0 K, for perfectly ordered crystals, without zero-point energy, spin–orbit coupling, a Hubbard U or long-range dispersion forces. VASP gives the energies, forces and stresses, and our own optimiser moves the atoms and the cell, with the stress corrected for the finite cutoff. In our tests, runs on one structure settled in states up to 0.17 eV per atom apart, and volumes were up to 8% too small."}, "structure": {"cell": {"a": 3.429, "b": 6.251, "c": 15.118}, "sites": [["W", "2a", 0, 0.0506, 0], ["W", "2a", 0, 0.592, 0.4871], ["Te", "2a", 0, 0.2004, 0.3969], ["Te", "2a", 0, 0.3091, 0.8563], ["Te", "2a", 0, 0.6589, 0.0902], ["Te", "2a", 0, 0.8502, 0.6309]], "relaxed_in": "MS2", "starting_structure": "a calculated one from the Materials Project", "before_relaxation": {"space_group": "Pmn2_1", "cell": {"a": 3.519, "b": 6.302, "c": 15.006}, "sites": [["W", "2a", 0, 0.044, 0], ["W", "2a", 0, 0.6004, 0.4856], ["Te", "2a", 0, 0.2042, 0.3955], ["Te", "2a", 0, 0.3027, 0.8545], ["Te", "2a", 0, 0.648, 0.0901], ["Te", "2a", 0, 0.8577, 0.6312]]}}, "values": {"volume_Å3_per_atom": 27.0, "density_g_per_cm3": 9.0, "formation_energy_eV_per_atom": -0.131, "band_gap_eV": 0.0, "magnetic_order": "none"}, "notes_on_the_results": {"notes": ["Relaxed WTe₂: space group Pmn2_1, 12 atoms in the primitive cell, 27.00 Å³ per atom, 9.00 g/cm³", "Neighbours: W1 has 6 Te (2 at 2.69, 1 at 2.71 and 3 at 2.80 Å) and 4 W (2 at 2.82 and 2 at 3.43 Å) [WTe₆ octahedron, angles 76 to 117°]. W2 has 6 Te (2 at 2.69, 1 at 2.71 and 3 at 2.80 Å) and 4 W (2 at 2.82 and 2 at 3.43 Å) [WTe₆ octahedron, angles 76 to 117°]. Te1 has 3 W at 2.80 Å. Te2 has 3 W (2 at 2.69 and 1 at 2.71 Å). Te3 has 3 W at 2.80 Å. Te4 has 3 W (2 at 2.69 and 1 at 2.71 Å).", "The strongest bonds, judged by their lengths, form layers, and the shortest contact between those is Te–Te at 4.38 Å.", "Formation energy: −0.131 eV per atom, from bcc W (space group Im-3m) and trigonal Te (space group P3_121).", "Magnetism: no moments. No lower state came from starting with parallel spins.", "Band gap (MS2): none, as the valence and conduction bands overlap, by at least 0.33 eV. The density of states at the Fermi level, averaged over about 0.1 eV, is 0.18 per eV per atom."]}, "run_times": {"this_calculation": ["VASP, MS2 single point, 3 runs (12 atoms, light settings): from 2.7 min (16 k-points, spin-polarised) to 12 min (100 k-points, spin-polarised) on 4 vCPUs, summing to 18 min.", "The learned potential PET-OMat, finite-difference Hessian to precondition DFT's relaxation, 2 runs (12 atoms): 10 to 18 s each on 4 vCPUs (AMD EPYC).", "VASP, MS2 relaxation, 2 runs (12 atoms): 17 min (140 k-points, 5 steps) and 26 min (64 k-points, 10 steps) on 16 vCPUs (AMD EPYC).", "VASP, MS2 single point with band energies (12 atoms, 140 k-points, bands at 368 k-points): 17 min on 16 vCPUs (Intel Xeon).", "Together these used 17 vCPU-hours."]}}